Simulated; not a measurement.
{"formula": "IrAsSe", "space_group": "Pca2_1", "property": "Mössbauer parameters", "of": {"nucleus": "193Ir"}, "method": {"name": "r²SCAN", "program": "dft", "known_error": "These runs use's own PAW data, which differ from the ground state's."}, "notes": ["Spin–orbit coupling is left out, which can move the gradients at and beside Ir. In our tests it moved some heavy elements' by next to nothing, and Bi's in Bi₂Se₃ by over half.", "The remaining notes are on the crystal's structure and ground state.", "The gap in r²SCAN is typically 20 to 30% too narrow, by our tests."], "structure": {"cell": {"a": 5.971, "b": 5.987, "c": 5.964}, "sites": [["Ir", "4a", 0.006, 0.2434, 0], ["As", "4a", 0.12, 0.1269, 0.3774], ["Se", "4a", 0.1161, 0.6353, 0.113]], "relaxed_in": "r²SCAN", "starting_structure": "a calculated one from the Open Quantum Materials Database"}, "values": {"sites": {"Ir": {"isomer_shift_mm_per_s": -0.46, "quadrupole_splitting_mm_per_s": -0.93, "Vzz_1e21_V_per_m2": -6.01, "asymmetry": 0.22, "Vzz_axis": "at 56° to its shortest bond (to As)"}}}, "ground_state": {"method": "r²SCAN", "program": "dft", "energy_above_hull_meV_per_atom": 0, "magnetic_order": "none"}, "notes_on_the_results": {"notes": ["The parameters are for atoms at rest. Velocities are for the γ ray of 73 keV. The splitting has the sign of eQVzz, for the ground level's tabulated quadrupole moment Q of +751 mb (Stone, IAEA, INDC(NDS)-0833, 2021).", "By Löwdin's projections in the DFT code, Ir's d orbitals hold 8.01 electrons, and dxy + dx²−y² − (dxz + dyz)/2 − dz² is −0.15, with z along the axis of Vzz. These counts move charge from anions to cations, so they compare only between sites with like neighbours, and to about 0.03 electron. A positive imbalance makes Vzz more positive, but uneven p orbitals, which aren't counted, often outweigh it.", "The isomer shift is against Ir metal, from the density at the nucleus by a straight line that is fitted to the measured shifts of 7 sites. So few sites make the known error itself unsure, and five of them are complex ions, which we calculated in salts of our own choice."]}, "run_times": {"this_property": ["r²SCAN single point with electric field gradients (12 atoms, 200 k-points): 59 s on 4 vCPUs (Intel Xeon).", "r²SCAN single point (12 atoms, 200 k-points): 38 s on 4 vCPUs (AMD EPYC).", "Together these used 6.5 vCPU-minutes."]}}